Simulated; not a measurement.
{"formula": "PdS", "space_group": "P4_2/m", "property": "barrier to an ion's migration", "of": {"ion": "Pd", "charge": 2, "mechanism": "vacancy", "path": "the easiest"}, "method": {"name": "r²SCAN in a supercell, on paths from nudged elastic bands in the learned potential PET-MAD", "program": "The DFT code, with UPET 0.3.1 and ASE 3.30 for the paths", "known_error": "For doubly charged ions in crystals without moments we have compared only four barriers with measurements, which plain r²SCAN missed by 0.1 to 0.3 eV, three of them too low."}, "notes": ["The barrier is the least energy, above the lowest form of one isolated vacancy, at which the hops that were found join into an endless path. The energy to make the vacancy, its binding to other defects, and zero-point motion are left out.", "The potential's own figures and the size corrections come from structures that the learned potential PET-MAD relaxed and DFT didn't. The potential was trained on r²SCAN, and has no notion of charge.", "Each energy has its own size correction, for the strain between the defect and its periodic copies, which the potential finds in a cell of 256 atoms.", "For such a defect a potential can be much farther from DFT than for a simple ion in a salt.", "An element's sites are numbered in the order in which the structure lists them.", "The search follows a limited number of forms and hops, and can miss a lower path.", "Fixed settings of the search for hops, unless a run says otherwise: BFGS relaxes the defect's forms to 0.015 eV/Å or for 150 steps, whichever comes first. Each hop is first relaxed halfway along, in up to 5 of the roomiest ways past the atoms in between. Only hops that may bear on a barrier, and a few more, get a band, by one of those ways. Another way gets one only if its middle lies below that band's top, so a lower way can be missed. A band starts with 5 to 9 images between its ends, and has springs of 1 eV/Å² and the improved tangent. FIRE moves it to 0.3 eV/Å or for 25 steps, and then, with its top image climbing and looser limits for the others, to 0.04 eV/Å or for 80 steps. A band that passes a resting place is split there. A top image that hasn't settled is then moved on its own, by BFGS. A hop is given up if its ends relax to other places, if over 0.12 eV/Å is left on its top image, or if an atom jumps over 2.2 Å between images. In a larger cell BFGS relaxes each form and saddle to 0.01 eV/Å or for 110 steps, with a saddle kept from moving along its band. Any band still running 120 minutes into the search is stopped, and so is any relaxation at 180 minutes.", "Fixed settings of DFT's correction of a hop: it takes up to 10 quasi-Newton steps, which start from the potential's force constants and move no atom over 0.2 Å. They end once the next is predicted to change the energy by under 0.02 eV, or 0.06 after the last that is allowed, and that change is added. A saddle whose first forces reach 0.15 eV/Å (rms) is also tested by a step off it, if any step is left."], "caution": "Some of these results are doubtful; see the notes after them.", "structure": {"cell": {"a": 6.474, "c": 6.636}, "sites": [["Pd", "2c", 0, 0.5, 0], ["Pd", "2e", 0, 0, 0.25], ["Pd", "4j", 0.4681, 0.2573, 0], ["S", "8k", 0.193, 0.3079, 0.2287]], "relaxed_in": "r²SCAN", "starting_structure": "a measured one from the Crystallography Open Database"}, "values": {"barrier_eV": 1.74, "path_crosses_the_crystal": "along a, or along a like direction in a separate row", "hops_calculated_in_DFT": [{"between": "Pd3 and Pd3", "length_Å": 3.36, "direction": "in the ab plane", "saddle_above_the_lowest_form_eV": 1.55}, {"between": "Pd3 and Pd3", "length_Å": 3.17, "direction": "in the ab plane", "saddle_above_the_lowest_form_eV": 1.74}, {"between": "Pd3 and Pd1", "length_Å": 3.72, "saddle_above_the_lowest_form_eV": 1.84}, {"between": "Pd3 and Pd3", "length_Å": 4.0, "saddle_above_the_lowest_form_eV": 1.88}], "energy_above_the_lowest_form_eV": {"Pd2": 0.0, "Pd3": 0.01}, "neighbours_of_the_moving_ion": {"at_the_limiting_saddle": "2 S at 2.29 Å, 4 more S at 2.68 to 3.16 Å and 4 Pd at 3.19 to 3.34 Å", "nearest_other_atom_there": "S at 3.40 Å", "nearest_S_there_had_they_not_moved": "2.21 to 2.31 Å", "nearest_S_when_it_is_on_its_lattice_site": "4 at 2.36 Å"}, "size_correction_in_the_barrier_eV": 0.0, "by_the_learned_potential_alone": {"barrier_eV": 1.63, "energies_along_the_limiting_hop_without_size_correction_eV": [0.0, 0.24, 1.17, 1.63, 1.29, 1.63, 1.12, 0.2, 0.0], "limiting_hop_bows_by_Å": 1.1}}, "ground_state": {"method": "r²SCAN", "program": "dft", "energy_above_hull_meV_per_atom": 0, "magnetic_order": "none"}, "notes_on_the_results": {"notes": ["The supercell has 64 atoms and repeats every 11.3 Å, with the crystal's lattice held. The vacancy is made by removing Pd²⁺, against a uniform background charge, so no polaron goes with it. The crystal's gap is too narrow to tell whether the vacancy keeps that charge, or passes some of it to the bands.", "As the potential relaxes it, without DFT, the vacancy is lowest at Pd3. It is 0.07 eV higher at Pd2 and 0.39 eV higher at Pd1.", "The potential's figures are counted from its own lowest form, which it puts 0.07 eV below the one that is lowest in r²SCAN.", "For the lowest vacancy and the other form, DFT's energy is that of a structure which the potential relaxed and DFT didn't, since DFT's forces on it were already small.", "In the potential, and before any correction for the cell's size, the limiting hop has a resting place on the way, 0.34 eV below the saddle.", "The vacancy and the saddle were both started with a spin, and ended with none.", "On the potential's vacancy and saddle, r²SCAN found forces of 0.07 eV/Å (rms). Relaxing the saddle in r²SCAN moved atoms by up to 0.08 Å. That took 1 step for the saddle.", "Of 10 candidate hops, the potential has a finished band for 9. With no correction for the cell's size, it has the limiting hop's top at 1.63 eV. The lowest hops that this calculation left to the potential are one from Pd2 to Pd1, of 3.64 Å along ⟨201⟩, with its top at 2.12 eV; one from Pd2 to Pd3, of 3.84 Å along ⟨211⟩, at 2.18 eV; one from Pd2 to Pd3, of 4.17 Å along ⟨121⟩, at 2.19 eV. Those with no finished band include one from Pd2 to Pd2, of 3.32 Å along c, whose roughly relaxed middle lies at 2.24 eV.", "Joining hops into one network in all three directions takes 1.88 eV, by a calculation that rests partly on structures which only the potential relaxed.", "In the supercell the potential has 1.63 eV for the saddle that limits its own easiest path, and on the same structures, with no atom moved, a second potential, PET-OMat, has 1.51 eV.", "The remaining notes are on the crystal's structure and ground state.", "In r²SCAN, a gap as narrow as this crystal's is often half the real one, or less."]}, "run_times": {"this_property": ["The learned potential PET-MAD, relaxations and nudged elastic bands for a vacancy's hops, then single points of the smaller cell in PET-OMat (63 atoms, at least 9 paths, minima and saddles relaxed again with 255 atoms): 8.0 min on 16 vCPUs (Intel Xeon).", "The learned potential PET-MAD, finite-difference Hessian to precondition DFT's steps, 6 runs (63 atoms): 42 to 50 s each on 4 vCPUs (AMD EPYC), summing to 4.6 min.", "r²SCAN single point, 10 runs (63 atoms, 4 k-points, spin-polarised, charged cell): 20 to 36 s each on 16 vCPUs (AMD EPYC), summing to 4.8 min.", "r²SCAN single point (63 atoms, 4 k-points, spin-polarised, charged cell): 57 s on 4 vCPUs (AMD EPYC).", "Together these used 3.8 vCPU-hours."]}}